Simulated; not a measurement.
{"formula": "SnSO4", "space_group": "Pnma", "property": "Seebeck coefficient against doping and temperature", "of": {"carriers": "electrons"}, "method": {"name": "Boltzmann equation at a constant relaxation time, on r²SCAN's bands with spin–orbit coupling and without rVV10", "program": "The DFT code and BoltzTraP2 26.3.1", "known_error": "In our only tests with gaps over 1 eV in r²SCAN, on three oxides and TiCoSb, whose gaps reach 2.2 eV, it fell short of all 14 measured coefficients, typically by a third. Our checks add no k-points between the lines that a note describes, so a value can occasionally be off by several times what they show, above all where many bands cross near an edge, as in a supercell."}, "notes": ["Each mass is that of one parabolic band with as many electrons and the same conductivity or Seebeck coefficient.", "The values without an axis are for grains of all orientations side by side.", "While one sign of carrier conducts, the coefficient depends on how the relaxation time changes with energy, and not on its length. The second set of values has scattering in proportion to the density of states, which in doped crystals missed measurements by more, nearly always falling short, and sometimes had the wrong sign.", "Doping only moves the Fermi level in the static crystal's bands, which is crude at 10²¹ per cm³. Phonon drag and polarons are left out, and whether the crystal can be so doped or so heated isn't calculated.", "The remaining notes are on the crystal's structure and ground state.", "The gap in r²SCAN+rVV10 is typically 20 to 30% too narrow, by our tests."], "caution": "Some of these results are doubtful; see the notes after them.", "values": {"net_doping_per_cm3": [1e+18, 1e+19, 1e+20, 1e+21], "seebeck_coefficient_microvolt_per_K": {"300 K": [-554, -358, -172, -60], "600 K": [-652, -454, -262, -107], "900 K": [-710, -512, -316, -139]}, "seebeck_coefficient_with_scattering_by_density_of_states_microvolt_per_K": {"300 K": [-507, -311, -130, -13], "600 K": [-590, -393, -200, -42], "900 K": [-641, -443, -247, -72]}, "seebeck_coefficient_by_axis_microvolt_per_K": {"a": {"300 K": [-553, -356, -171, -59], "600 K": [-652, -454, -261, -108], "900 K": [-711, -513, -317, -142]}, "b": {"300 K": [-558, -361, -176, -73], "600 K": [-664, -466, -274, -120], "900 K": [-722, -524, -328, -146]}, "c": {"300 K": [-553, -356, -169, -46], "600 K": [-640, -442, -248, -88], "900 K": [-693, -494, -299, -122]}}, "conductivity_over_relaxation_time_1e18_per_ohm_m_s": {"300 K": [0.029, 0.29, 2.9, 26], "600 K": [0.027, 0.27, 2.7, 24], "900 K": [0.025, 0.24, 2.4, 21]}, "conductivity_over_relaxation_time_by_axis_1e18_per_ohm_m_s": {"a": {"300 K": [0.041, 0.41, 4.0, 35], "600 K": [0.038, 0.38, 3.7, 33], "900 K": [0.034, 0.34, 3.3, 29]}, "b": {"300 K": [0.024, 0.24, 2.4, 25], "600 K": [0.024, 0.24, 2.4, 24], "900 K": [0.023, 0.23, 2.3, 21]}, "c": {"300 K": [0.023, 0.23, 2.3, 17], "600 K": [0.02, 0.2, 2.0, 15], "900 K": [0.017, 0.17, 1.6, 13]}}, "fermi_level_above_the_conduction_band_bottom_eV": {"300 K": [-0.1, -0.04, 0.03, 0.2], "600 K": [-0.26, -0.14, -0.01, 0.18], "900 K": [-0.45, -0.27, -0.08, 0.15]}, "conductivity_mass_in_electron_masses": {"300 K": [0.96, 0.96, 0.97, 1.1], "600 K": [1.0, 1.0, 1.0, 1.2], "900 K": [1.1, 1.1, 1.2, 1.3]}, "seebeck_mass_in_electron_masses": {"300 K": [1.6, 1.6, 1.6, 2.0], "600 K": [1.7, 1.7, 1.7, 2.0], "900 K": [1.8, 1.8, 1.8, 1.8]}, "highest_power_factor_over_relaxation_time_1e10_W_per_m_K2_s": {"300 K": 9.3, "600 K": 28, "900 K": 42}, "doping_at_that_power_factor_per_cm3": {"300 K": 1e+21, "600 K": 8e+20, "900 K": 8e+20}, "seebeck_coefficient_at_that_power_factor_microvolt_per_K": {"300 K": -60, "600 K": -122, "900 K": -158}, "with_a_coefficient_of_at_least_100_microvolt_per_K": {"highest_power_factor_over_relaxation_time_1e10_W_per_m_K2_s": {"300 K": 8.9}, "doping_at_that_power_factor_per_cm3": {"300 K": 2e+20}, "seebeck_coefficient_at_that_power_factor_microvolt_per_K": {"300 K": -132}}, "gap_of_these_bands_eV": 4.47}, "structure": {"cell": {"a": 8.75, "b": 5.339, "c": 7.093}, "sites": [["Sn", "4c", 0.2153, 0.25, 0.2167], ["S", "4c", 0.0775, 0.25, 0.6767], ["O", "4c", 0.2014, 0.25, 0.5317], ["O", "4c", 0.4244, 0.25, 0.9036], ["O", "8d", 0.1002, 0.0229, 0.7963]], "relaxed_in": "r²SCAN+rVV10", "starting_structure": "a calculated one from the Materials Project"}, "ground_state": {"method": "r²SCAN+rVV10", "program": "dft", "energy_above_hull_meV_per_atom": 54, "magnetic_order": "none"}, "notes_on_the_results": {"notes": ["The bands have a gap of 4.47 eV, against a gap of 4.51 eV without spin–orbit coupling.", "Within 0.3 eV of their bottom, the conduction bands have minima at the zone-boundary point k = (0, 0.5, 0.5) (one valley, shared by 2 bands) and at Γ (one valley, 0.18 eV higher). Here k is in the reciprocal axes of the conventional cell. Valleys with a barrier of under 15 meV between them count as one. Where two bands cross, the interpolation can make the crossing look like a valley.", "The sums count the calculated bands' states within 1.2 eV of the band edges, with BoltzTraP2's limit on the Fermi function's argument (fd._FD_XMAX) set to 60. For the second set, our script finds the mean squared velocity at each energy in bins of 0.005 meV, on up to eight randomly shifted k-meshes.", "BoltzTraP2 interpolated the bands from 875 k-points that symmetry leaves distinct, and misses further points near the edges by about 1 meV. The crystal's lattice planes lie up to 8.8 Å apart, so each k-point near a band edge was put on a line of 12 across the zone, at right angles to those planes. As a check, the sums were repeated with lines of half as many, and with a Fourier series that is smoother from one line to the next, each time with other random shifts. That changes the given tables of Seebeck coefficients and conductivities by 4% or less, with a coefficient's size taken as at least 86 μV/K and at most 500.", "The highest power factor is sought among the dopings of 10¹⁷ to 10²¹ per cm³ that give the coefficient the carriers' own sign, and leave the Fermi level within 0.5 eV of the gap. At 300 K it is still rising at one of those limits. At 300 K its coefficient is under 100 μV/K in size, so the carriers' own conduction of heat would leave a poor thermoelectric.", "The remaining notes are on the crystal's structure and ground state.", "The crystal's relaxation began in space group P2_1/c with 24 atoms in the primitive cell, and ended within 0.03 Å of the higher symmetry of space group Pnma."]}, "run_times": {"this_property": ["r²SCAN single point (24 atoms, 36 k-points): 13 s on 4 vCPUs (AMD EPYC).", "r²SCAN single point (24 atoms, 120 k-points): 11 s on 16 vCPUs (AMD EPYC).", "r²SCAN single point with band energies, 2 runs (24 atoms, 36 k-points): 8 s (bands at 32 k-points) and 13 s (bands at 75 k-points) on 16 vCPUs (AMD EPYC).", "r²SCAN+SOC single point with band energies, 3 runs (24 atoms, 36 k-points): from 41 s (bands at 42 k-points) to 62 s (bands at 193 k-points) on 16 vCPUs, summing to 2.7 min.", "r²SCAN+SOC single point with band energies, 3 runs (24 atoms, 36 k-points, bands at 196 k-points): 1.7 to 2.0 min each on 16 vCPUs (Intel Xeon), summing to 5.6 min.", "BoltzTraP2, band interpolation and Boltzmann transport, 3 runs (24 atoms, 14 bands): from 22 s (875 irreducible k-points) to 26 s (584 irreducible k-points) on 4 vCPUs (AMD EPYC), summing to 71 s.", "BoltzTraP2, band interpolation and search for valleys (24 atoms, 14 bands, 293 irreducible k-points): 3 s on 4 vCPUs (AMD EPYC).", "Together these used 2.5 vCPU-hours."]}}